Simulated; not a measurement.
{"series": "Sr through sheets with a divacancy", "what_changes": "the sheet", "about": "These values are gathered from the members' own records, and the series may have further members that aren't given here. A pair of members is compared in the methods that have both. The methods disagree on it if two put it in opposite orders, each by more than any stated margin, and it's otherwise too close to tell if one is within that margin. Signs are counted likewise. A percentage is null where the mean size is within the margin. Agreement between methods doesn't show that they're right.", "quantities": [{"quantity": "the barrier for one neutral atom to pass through, from where it lands on the upper face (0 where it falls into the opening; a low one can hide a deep trap, as it leaves out the energy to get away), in eV", "methods_and_checks": ["Plane-wave PAW DFT in our DFT code, on a neutral, free-standing sheet. r²SCAN+rVV10 (in TaS₂ and NbS₂, rev-vdW-DF2) relaxed the minima and paths, which the learned potential PET-MAD-S 1.6 proposed, and the other functionals are single points at its structures. The barriers are unchecked, as we found no measured one for a metal's passage through a known opening. Against related measurements, mostly on supported sheets or bulk crystals, r²SCAN+rVV10 missed two of our marks. Taking a top under the free atom's energy plus 0.3 eV as passable, it gave 4 of 5 reported outcomes (3 of them inferred with DFT's help), but not the only one that was blocked, Au at bilayer silica. For K on graphene it gave a binding 46% (0.46 eV) stronger, and a height just over 7% lower, than those on graphite, against marks of 25% and 7%. It met our marks on 6 bond lengths in graphene's holes (1.2% off on average; 4 are EXAFS fits of N-doped carbon powders) and on adatoms' sites and magnetism (5 of 6 right, but not Co's site). The search can miss a lower path or minimum. A second one, with other random starts and twice the effort, moved 5 of 58 random cases' barriers by over 0.1 eV: one down by 0.4 eV (53%), and four up by 8 to 14%. Another learned potential led DFT to a barrier over 0.1 eV lower in 2 of 27 (by 4 to 5%), and to such a deeper minimum in 1 of 28 (by 7% of its binding). Cells about twice as large moved 10 barriers by 0.05 eV on average (1.5% of their mean, but 45% of the smallest), and their binding energies by up to 7%, though the cases that depend most on the k-mesh weren't among them. In 4 cases VASP, on the same structures, differed by up to 0.02 eV in the barrier (at most 8%) and up to 0.13 eV in the binding energy (29% of that one)."], "members": [{"member": "graphene", "note": "In r²SCAN+rVV10 the cell's moment is 0 μB at the upper landing and 2 at the top, so the barrier assumes that the spin changes freely on the way.", "r²SCAN+rVV10": 4.55, "HSE06+rVV10": 4.98, "rev-vdW-DF2": 4.62, "RPBE": 4.77}, {"member": "monolayer h-BN", "note": "In r²SCAN+rVV10 the opening holds the atom 6.2 eV more tightly than the perfect sheet does, so getting away costs more than passing.", "r²SCAN+rVV10": 3.75, "HSE06+rVV10": 3.72, "rev-vdW-DF2": 3.68, "RPBE": 3.74}], "agreement": {"margin": 0.1, "all methods": {"on_each_member's_sign": {"agree": 2, "disagree": 0}, "on_each_pair's_order": {"agree": 1, "disagree": 0}}, "HSE06+rVV10 against r²SCAN+rVV10": {"on_each_member's_sign": {"agree": 2, "disagree": 0}, "on_each_pair's_order": {"agree": 1, "disagree": 0}, "mean_difference": 0.2, "mean_absolute_difference_as_percent_of_the_mean_size": 5.5, "mean_absolute_difference_in_changes_between_members_as_percent_of_their_mean_size": 57.5}, "rev-vdW-DF2 against r²SCAN+rVV10": {"on_each_member's_sign": {"agree": 2, "disagree": 0}, "on_each_pair's_order": {"agree": 1, "disagree": 0}, "mean_difference": 0.0, "mean_absolute_difference_as_percent_of_the_mean_size": 1.7, "mean_absolute_difference_in_changes_between_members_as_percent_of_their_mean_size": 17.5}, "RPBE against r²SCAN+rVV10": {"on_each_member's_sign": {"agree": 2, "disagree": 0}, "on_each_pair's_order": {"agree": 1, "disagree": 0}, "mean_difference": 0.105, "mean_absolute_difference_as_percent_of_the_mean_size": 2.8, "mean_absolute_difference_in_changes_between_members_as_percent_of_their_mean_size": 28.7}}}, {"quantity": "the atom's binding energy in the deepest minimum that was found at the opening with the sheet's atoms in their places, from the free atom (positive where it binds), in eV", "methods_and_checks": ["Plane-wave PAW DFT in our DFT code, on a neutral, free-standing sheet. r²SCAN+rVV10 (in TaS₂ and NbS₂, rev-vdW-DF2) relaxed the minima and paths, which the learned potential PET-MAD-S 1.6 proposed, and the other functionals are single points at its structures. The barriers are unchecked, as we found no measured one for a metal's passage through a known opening. Against related measurements, mostly on supported sheets or bulk crystals, r²SCAN+rVV10 missed two of our marks. Taking a top under the free atom's energy plus 0.3 eV as passable, it gave 4 of 5 reported outcomes (3 of them inferred with DFT's help), but not the only one that was blocked, Au at bilayer silica. For K on graphene it gave a binding 46% (0.46 eV) stronger, and a height just over 7% lower, than those on graphite, against marks of 25% and 7%. It met our marks on 6 bond lengths in graphene's holes (1.2% off on average; 4 are EXAFS fits of N-doped carbon powders) and on adatoms' sites and magnetism (5 of 6 right, but not Co's site). The search can miss a lower path or minimum. A second one, with other random starts and twice the effort, moved 5 of 58 random cases' barriers by over 0.1 eV: one down by 0.4 eV (53%), and four up by 8 to 14%. Another learned potential led DFT to a barrier over 0.1 eV lower in 2 of 27 (by 4 to 5%), and to such a deeper minimum in 1 of 28 (by 7% of its binding). Cells about twice as large moved 10 barriers by 0.05 eV on average (1.5% of their mean, but 45% of the smallest), and their binding energies by up to 7%, though the cases that depend most on the k-mesh weren't among them. In 4 cases VASP, on the same structures, differed by up to 0.02 eV in the barrier (at most 8%) and up to 0.13 eV in the binding energy (29% of that one)."], "members": [{"member": "graphene", "r²SCAN+rVV10": 3.33, "HSE06+rVV10": 3.22, "rev-vdW-DF2": 2.79, "RPBE": 2.25}, {"member": "monolayer h-BN", "r²SCAN+rVV10": 6.45, "HSE06+rVV10": 6.39, "rev-vdW-DF2": 6.05, "RPBE": 5.53}], "agreement": {"margin": 0.1, "all methods": {"on_each_member's_sign": {"agree": 2, "disagree": 0}, "on_each_pair's_order": {"agree": 1, "disagree": 0}}, "HSE06+rVV10 against r²SCAN+rVV10": {"on_each_member's_sign": {"agree": 2, "disagree": 0}, "on_each_pair's_order": {"agree": 1, "disagree": 0}, "mean_difference": -0.085, "mean_absolute_difference_as_percent_of_the_mean_size": 1.7, "mean_absolute_difference_in_changes_between_members_as_percent_of_their_mean_size": 1.6}, "rev-vdW-DF2 against r²SCAN+rVV10": {"on_each_member's_sign": {"agree": 2, "disagree": 0}, "on_each_pair's_order": {"agree": 1, "disagree": 0}, "mean_difference": -0.47, "mean_absolute_difference_as_percent_of_the_mean_size": 9.6, "mean_absolute_difference_in_changes_between_members_as_percent_of_their_mean_size": 4.5}, "RPBE against r²SCAN+rVV10": {"on_each_member's_sign": {"agree": 2, "disagree": 0}, "on_each_pair's_order": {"agree": 1, "disagree": 0}, "mean_difference": -1.0, "mean_absolute_difference_as_percent_of_the_mean_size": 20.4, "mean_absolute_difference_in_changes_between_members_as_percent_of_their_mean_size": 5.1}}}]}